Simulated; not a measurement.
{"formula": "TlCrSnTe4", "space_group": "Pm", "property": "altermagnetism and spin splitting", "method": {"name": "r²SCAN+rVV10", "program": "dft", "known_error": "Its classing of a given order agreed with a second analysis for all 137 antiferromagnets in our tests, so it is as sure as the calculated order and structure."}, "notes": ["These values belong to the calculated collinear order, which may well not be the real one, and another order would have others.", "The values leave out spin–orbit coupling.", "The remaining notes are on the crystal's structure and ground state.", "r²SCAN+rVV10 can give a metal moments that are too large, or that the real one lacks, and can choose the wrong order."], "caution": "The crystal's structure or ground state is in some doubt; see the notes after the results.", "values": {"is_altermagnet": false, "largest_spin_moment_within_a_sphere_μB": 3.12}, "structure": {"cell": {"a": 7.122, "b": 4.05, "c": 8.419, "beta": 107.54}, "sites": [["Tl", "1a", 0, 0, 0], ["Cr", "1a", 0.1584, 0, 0.5091], ["Sn", "1b", 0.6646, 0.5, 0.5129], ["Te", "1a", 0.5413, 0, 0.7161], ["Te", "1a", 0.775, 0, 0.3034], ["Te", "1b", 0.0831, 0.5, 0.7045], ["Te", "1b", 0.2463, 0.5, 0.3187]], "relaxed_in": "r²SCAN+rVV10", "starting_structure": "a calculated one, made by putting other elements into a structure from the Materials Project or the Crystallography Open Database and relaxing it with the learned potential PET-OMat"}, "ground_state": {"method": "r²SCAN+rVV10", "program": "dft", "energy_above_hull_meV_per_atom": 41, "magnetic_order": "antiferromagnetic", "kind_of_order_is_decided_in_this_method": false}, "notes_on_the_results": {"notes": ["In the calculated order, spins are parallel out to 8.19 Å, and opposed in all of the Cr–Cr pairs at 8.42 Å and in all at 9.24 Å. The real crystal's pattern can be another.", "It isn't an altermagnet, since a translation takes one spin's atoms to the other's, which makes the two spins' bands the same at every k-point. None of the orders that were searched is one.", "The remaining notes are on the crystal's structure and ground state.", "The magnetic order is undecided, since the lowest states are too close to rank with confidence."]}}